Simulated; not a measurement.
{"formula": "BiAlO3", "space_group": "R-3", "property": "effective masses", "method": {"name": "r²SCAN+rVV10 without spin–orbit coupling or phonons, as the bare bands' conductivity masses, averaged over each edge's carriers at 300 K", "program": "The DFT code and BoltzTraP2 26.3.1", "known_error": "In our tests against HSE06 with spin–orbit coupling, r²SCAN's mean masses were 8% off for the electrons of 12 semiconductors and 13% off for the holes of nine, which were mostly too light."}, "notes": ["A carrier's mass is the harmonic mean over directions.", "The distance to the next band is the least at one k-point, among the states within 0.1 eV of the edge.", "Spin–orbit coupling on its heavy atoms can change the masses markedly.", "Coordinates of k are in the reciprocal axes of the conventional cell.", "The remaining notes are on the crystal's structure and ground state.", "Without spin–orbit coupling, a wide gap in r²SCAN+rVV10 of an oxide of Bi is typically within about 10% of the measured edge of absorption."], "caution": "Some of these results are doubtful; see the notes after them.", "structure": {"cell": {"a": 4.976, "c": 19.699}, "sites": [["Bi", "6c", 0, 0, 0.1037], ["Al", "6c", 0, 0, 0.3335], ["O", "18f", 0.0002, 0.3655, 0.9472]], "relaxed_in": "r²SCAN+rVV10", "starting_structure": "a calculated one from the Open Quantum Materials Database"}, "values": {"electron_mass_mₑ": 1.0, "electron_masses_by_direction_mₑ": {"in the ab plane": 0.85, "along c": 1.8}, "electron_density_of_states_mass_mₑ": 3.5, "effective_density_of_conduction_states_at_300_K_per_cm3": 1.6e+20, "conduction_bottom_at": "near k = (0.59, −0.27, 0.36)", "distance_to_the_next_conduction_band_eV": 0.81, "hole_mass_mₑ": 2.0, "hole_masses_by_direction_mₑ": {"in the ab plane": 1.5, "along c": 5.3}, "hole_density_of_states_mass_mₑ": 3.1, "effective_density_of_valence_states_at_300_K_per_cm3": 1.4e+20, "valence_top_at": "zone-boundary point k = (0, 0, 1.5)", "distance_to_the_next_valence_band_eV": 0.39}, "ground_state": {"method": "r²SCAN+rVV10", "program": "dft", "energy_above_hull_meV_per_atom": 64, "magnetic_order": "none"}, "notes_on_the_results": {"notes": ["HSE06 puts the valence top at Γ, so the holes' masses may differ from these.", "With spin–orbit coupling the valence top is at Γ, so the holes' masses may differ from these.", "The remaining notes are on the crystal's structure and ground state.", "Another structure of this formula, a measured one (COD 4002369) in space group R3c, lies 34 meV per atom below the crystal."]}, "run_times": {"this_property": ["r²SCAN+rVV10 single point with band energies, 2 runs (10 atoms, 81 k-points): 5 s (bands at 1 k-point) and 12 s (bands at 86 k-points) on 4 vCPUs (AMD EPYC).", "r²SCAN+rVV10 single point with band energies, 4 runs (10 atoms, 81 k-points): from 8 s (bands at 289 k-points) to 13 s (bands at 320 k-points) on 16 vCPUs (AMD EPYC), summing to 41 s.", "BoltzTraP2, band interpolation and Boltzmann transport (10 atoms, 3 bands, 596 irreducible k-points): 9 s on 4 vCPUs (AMD EPYC).", "Together these used 13 vCPU-minutes."]}}